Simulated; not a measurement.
{"formula": "HfZr2Ni3PdAs4", "space_group": "Pm", "property": "orbital make-up of the electronic states", "method": {"name": "r²SCAN, with Löwdin's projections of the states", "program": "our DFT code", "known_error": "In our tests on 61 crystals, our DFT code and VASP agreed within 0.05 eV on a centre and 1 point on a share nine times in ten, but another choice of orbitals often changes a share by 10 to 60% of itself, and typically moves a centre by 0.1 eV, or by 0.3 for an early metal's d and 0.7 for a metal's p."}, "notes": ["Our DFT code projects the states on free atoms' orbitals, made orthogonal by Löwdin's method, and our own script averages over energy, so counts and shares are approximate.", "A shell's centre is the mean energy of the middle 80% of its filled states, over all its element's atoms, and its marks are the means around their 10% and 90% points. Its count includes its share of the bonds, so a formally empty shell has one too.", "Energies are from the Fermi level, and states are counted down to −12 eV, or −17 for Hf 5d, Zr 4d, As 4s and As 4p. A shell may have gaps between its marks, so its centre is a mean and needn't be a level. Weight in a distant band can pull a mark far out, and the centre too.", "Densities of states are of both spins, and are converged to about 5%, except beside narrow peaks and in dips. Those at the Fermi level are averaged over about 0.1 eV, so beside a steep edge they take in its tail.", "The rest of the states lies in shells that aren't named, such as most elements' outer s, or in no orbital, as between the atoms. Most metals' empty p shells aren't projected on, so their neighbours' counts and shares take in part of that weight.", "These states are calculated without spin–orbit coupling, which would split Hf 5d."], "values": {"filled_shells": {"Hf 5d": {"electrons_per_atom": 3.2, "centre_eV": -3.28, "lower_mark_eV": null, "upper_mark_eV": -0.8}, "Zr 4d": {"electrons_per_atom": 3.1, "centre_eV": -3.08, "lower_mark_eV": -7.8, "upper_mark_eV": -0.8}, "Ni 3d": {"electrons_per_atom": 8.9, "centre_eV": -2.23, "lower_mark_eV": -4.0, "upper_mark_eV": -1.0}, "Pd 4d": {"electrons_per_atom": 9.2, "centre_eV": -3.79, "lower_mark_eV": -5.6, "upper_mark_eV": -1.8}, "As 4s": {"electrons_per_atom": 1.5, "centre_eV": -12.23, "lower_mark_eV": -13.1, "upper_mark_eV": -8.5}, "As 4p": {"electrons_per_atom": 3.8, "centre_eV": -4.38, "lower_mark_eV": -6.5, "upper_mark_eV": -1.4}}, "states_at_the_fermi_level_per_eV_per_atom": 0.14, "mean_states_per_eV_per_atom_in_ranges_from_the_fermi_level": {"−1.5 to 0 eV": 0.61, "−0.3 to 0 eV": 0.15, "0 to 0.3 eV": 0.4, "0 to 1.5 eV": 0.49}, "shares_at_the_fermi_level_percent": {"Ni 3d": 32, "Zr 4d": 29, "As 4p": 17, "Hf 5d": 11, "Pd 4d": 4, "As 4s": 1, "the rest": 5}, "states_at_the_fermi_level_per_eV_per_atom_of_its_element": {"Hf 5d": 0.17, "Zr 4d": 0.22, "Ni 3d": 0.16, "Pd 4d": 0.066, "As 4s": 0.005, "As 4p": 0.062}}, "structure": {"cell": {"a": 6.523, "b": 3.83, "c": 7.323, "beta": 89.97}, "sites": [["Hf", "1a", 0, 0, 0], ["Zr", "1a", 0.4863, 0, 0.8749], ["Zr", "1b", 0.5463, 0.5, 0.4911], ["Ni", "1a", 0.3939, 0, 0.2428], ["Ni", "1b", 0.1769, 0.5, 0.7465], ["Ni", "1b", 0.6415, 0.5, 0.1254], ["Pd", "1a", 0.8793, 0, 0.6132], ["As", "1a", 0.2597, 0, 0.5549], ["As", "1a", 0.7704, 0, 0.2882], ["As", "1b", 0.2709, 0.5, 0.0833], ["As", "1b", 0.7811, 0.5, 0.8197]], "relaxed_in": "r²SCAN", "starting_structure": "a calculated one from the Open Quantum Materials Database"}, "ground_state": {"method": "r²SCAN", "program": "our DFT code", "energy_above_hull_meV_per_atom": 41, "magnetic_order": "none"}, "notes_on_the_results": {"notes": ["Part of Hf 5d lies far down, among the s bands, which pull its lower mark down to −8.9 eV, so that isn't given as a value.", "Within 1.5 eV of the Fermi level the density of states, per eV and atom and averaged over about 0.1 eV, is highest (1.15) at −0.75 eV. Within 1.5 eV of the Fermi level it is lowest (0.12) at −0.05 eV."]}, "run_times": {"this_property": ["Our DFT code, r²SCAN single point with density of states (11 atoms, 270 k-points, 1,530-point k-mesh for the density of states): 2.2 min on 16 vCPUs (Intel Xeon)."]}}